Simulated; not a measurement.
{"formula": "C22H12Br4FeO2S16", "space_group": "P1", "property": "orbital make-up of the electronic states", "method": {"name": "r²SCAN+rVV10, with Löwdin's projections of the states", "program": "our DFT code", "known_error": "In our tests on 61 crystals, our DFT code and VASP agreed within 0.05 eV on a centre and 1 point on a share nine times in ten, but another choice of orbitals often changes a share by 10 to 60% of itself, and typically moves a centre by 0.1 eV, or by 0.3 for an early metal's d and 0.7 for a metal's p."}, "notes": ["Our DFT code projects the states on free atoms' orbitals, made orthogonal by Löwdin's method, and our own script averages over energy, so counts and shares are approximate.", "A shell's centre is the mean energy of the middle 80% of its filled states, over all its element's atoms, and its marks are the means around their 10% and 90% points. Its count includes its share of the bonds, so a formally empty shell has one too.", "Energies are from the Fermi level, and states are counted down to −12 eV. A shell may have gaps between its marks, so its centre is a mean and needn't be a level. Weight in a distant band can pull a mark far out, and the centre too.", "Densities of states are of both spins, and are converged to about 5%, except beside narrow peaks and in dips. Those at the Fermi level are averaged over about 0.1 eV, so beside a steep edge they take in its tail.", "The rest of the states lies in shells that aren't named, such as most elements' outer s, or in no orbital, as between the atoms. Most metals' empty p shells aren't projected on, so their neighbours' counts and shares take in part of that weight.", "These states are calculated without spin–orbit coupling, which would split Br 4p.", "The remaining notes are on the crystal's structure and ground state.", "Without a U, r²SCAN+rVV10 can turn an insulating salt or complex with moments into a metal.", "r²SCAN+rVV10 can give a metal moments that are too large, or that the real one lacks, and can choose the wrong order."], "caution": "Some of these results are doubtful; see the notes after them.", "values": {"filled_shells": {"Fe 3d": {"electrons_per_atom": 6.1, "centre_eV": -5.3, "lower_mark_eV": -6.1, "upper_mark_eV": -2.6}, "H 1s": {"electrons_per_atom": 0.6, "centre_eV": -7.11, "lower_mark_eV": -10.4, "upper_mark_eV": -4.3}, "C 2p": {"electrons_per_atom": 2.5, "centre_eV": -6.55, "lower_mark_eV": -10.0, "upper_mark_eV": -2.8}, "O 2p": {"electrons_per_atom": 4.5, "centre_eV": -5.38, "lower_mark_eV": -8.4, "upper_mark_eV": -2.6}, "S 3p": {"electrons_per_atom": 3.7, "centre_eV": -5.02, "lower_mark_eV": -8.8, "upper_mark_eV": -1.8}, "Br 4p": {"electrons_per_atom": 5.5, "centre_eV": -3.16, "lower_mark_eV": -4.9, "upper_mark_eV": -2.2}}, "states_at_the_fermi_level_per_eV_per_atom": 0.11, "mean_states_per_eV_per_atom_in_ranges_from_the_fermi_level": {"−1.5 to 0 eV": 0.083, "−0.3 to 0 eV": 0.062, "0 to 0.3 eV": 0.17, "0 to 1.5 eV": 0.12}, "shares_at_the_fermi_level_percent": {"Fe 3d": 45, "S 3p": 28, "C 2p": 16, "Br 4p": 8, "the rest": 2}, "states_at_the_fermi_level_per_eV_per_atom_of_its_element": {"Fe 3d": 2.96, "H 1s": 0.001, "C 2p": 0.048, "O 2p": 0.008, "S 3p": 0.12, "Br 4p": 0.13}}, "structure": {"cell": {"a": 6.696, "b": 7.075, "c": 19.273, "alpha": 82.24, "beta": 87.49, "gamma": 79.89}, "sites": [["Fe", "1a", 0.0093, 0.0007, -0.002], ["H", "1a", 0.2532, 0.0565, 0.1531], ["H", "1a", 0.3079, 0.1428, 0.8473], ["H", "1a", 0.3237, 0.5582, 0.0674], ["H", "1a", 0.3467, 0.6032, 0.9337], ["H", "1a", 0.4002, 0.3406, 0.1241], ["H", "1a", 0.4168, 0.4309, 0.8744], ["H", "1a", 0.5249, 0.7321, 0.1366], ["H", "1a", 0.5541, 0.8265, 0.8628], ["H", "1a", 0.6277, 0.9678, 0.1938], ["H", "1a", 0.6717, 0.0872, 0.7918], ["H", "1a", 0.6794, 0.5377, 0.1009], ["H", "1a", 0.7032, 0.6024, 0.8948], ["C", "1a", 0.0058, 0.0232, 0.4289], ["C", "1a", 0.0135, 0.4305, 0.586], ["C", "1a", 0.1931, 0.454, 0.462], ["C", "1a", 0.2067, 0.8984, 0.5448], ["C", "1a", 0.2257, 0.3639, 0.5959], ["C", "1a", 0.2165, 0.9752, 0.41], ["C", "1a", 0.243, 0.4776, 0.3921], ["C", "1a", 0.2468, 0.5279, 0.2566], ["C", "1a", 0.2714, 0.7359, 0.7463], ["C", "1a", 0.2628, 0.8324, 0.6123], ["C", "1a", 0.2783, 0.9903, 0.3401], ["C", "1a", 0.2991, 0.2918, 0.6624], ["C", "1a", 0.3013, 0.03, 0.207], ["C", "1a", 0.3455, 0.176, 0.7923], ["C", "1a", 0.3707, 0.4979, 0.1206], ["C", "1a", 0.392, 0.5846, 0.8796], ["C", "1a", 0.4448, 0.4834, 0.275], ["C", "1a", 0.4682, 0.7007, 0.7239], ["C", "1a", 0.4944, 0.9816, 0.2279], ["C", "1a", 0.5333, 0.1447, 0.7637], ["C", "1a", 0.5564, 0.5753, 0.1383], ["C", "1a", 0.5808, 0.6716, 0.8596], ["O", "1a", 0.8686, 0.0845, 0.3879], ["O", "1a", 0.8856, 0.4401, 0.6331], ["S", "1a", 0.0671, 0.54, 0.3257], ["S", "1a", 0.0897, 0.8241, 0.6819], ["S", "1a", 0.1131, 0.0517, 0.2708], ["S", "1a", 0.1476, 0.2768, 0.7373], ["S", "1a", 0.1463, 0.5753, 0.173], ["S", "1a", 0.1701, 0.7089, 0.831], ["S", "1a", 0.3853, 0.3763, 0.5229], ["S", "1a", 0.3882, 0.8997, 0.4771], ["S", "1a", 0.4948, 0.4411, 0.3643], ["S", "1a", 0.5133, 0.7431, 0.6334], ["S", "1a", 0.5311, 0.9454, 0.3166], ["S", "1a", 0.5532, 0.2087, 0.6749], ["S", "1a", 0.6624, 0.4643, 0.2218], ["S", "1a", 0.6847, 0.6242, 0.7741], ["S", "1a", 0.9579, 0.9855, 0.5219], ["S", "1a", 0.9479, 0.4988, 0.4952], ["Br", "1a", 0.3623, -0.0038, -0.0009], ["Br", "1a", 0.8587, 0.1347, 0.0967], ["Br", "1a", 0.873, 0.1978, 0.8975], ["Br", "1a", 0.9481, 0.6821, 0.0001]], "relaxed_in": "r²SCAN+rVV10", "starting_structure": "a measured one from the Crystallography Open Database"}, "ground_state": {"method": "r²SCAN+rVV10", "program": "our DFT code", "energy_above_hull_meV_per_atom": 229, "magnetic_order": "ferromagnetic", "kind_of_order_is_decided_in_this_method": false}, "notes_on_the_results": {"notes": ["What a shell has below the lowest energy that is counted, as in the 2s bands of N, O and F, is left out, so its count can be short. That limit may run through a band here, so the marks and centres of H 1s and C 2p may depend on it.", "Within 1.5 eV of the Fermi level the density of states, per eV and atom and averaged over about 0.1 eV, is highest (0.23) at +0.55 eV. It stays above half of that from +0.43 to +0.68 eV. Unaveraged, it is under 0.002, as in a gap or a very light band, from about +0.66 to +1.06 eV.", "The remaining notes are on the crystal's structure and ground state.", "The magnetic order is undecided, since the lowest states are too close to rank with confidence.", "The ground state's Fermi level lies about 0.6 eV above a gap of about 0.4 eV, with 3 electrons between them for every 57 atoms, and about 0.7 eV below a gap of about 0.4 eV, with 6 holes between them for every 57 atoms."]}, "run_times": {"this_property": ["Our DFT code, r²SCAN+rVV10 single point with density of states (57 atoms, 90 k-points, 400-point k-mesh for the density of states, spin-polarised): 56 min on 16 vCPUs (Intel Xeon)."]}}